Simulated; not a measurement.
{"formula": "Zn2CrWO6", "space_group": "P2_1/c", "property": "electric field gradients and quadrupole couplings", "method": {"name": "r²SCAN+U (U = 1 eV on Cr and 3 eV on W)", "program": "dft", "known_error": "In our tests on 74 crystals, none a known magnet or with a U, 83 quadrupole couplings lay typically 10% from the measured ones, but small ones can be far off, and in four salts with nearly degenerate d orbitals Fe's Mössbauer splittings were mostly 1.6 to 3 times too large."}, "notes": ["The gradients are for atoms at rest. Vzz is the tensor's principal value of largest size. A coupling is the size of eQVzz/h, for the isotope's tabulated quadrupole moment Q (Stone, IAEA, INDC(NDS)-0833, 2021). A site's number counts its element's sites in the structure's order.", "Spin–orbit coupling is left out, which can move the gradients at and beside W. In our tests it moved some heavy elements' by next to nothing, and Bi's in Bi₂Se₃ by over half.", "We haven't compared a gradient at W with measurement, so the known error doesn't cover it.", "The gradients are those of the magnetic state, whose order, uneven filling of the orbitals or slight distortion can give a site a gradient or an asymmetry that the structure's symmetry forbids. Where it makes a site's atoms differ, the largest is given. An NQR line leaves out the hyperfine field of that order, which would split it.", "The remaining notes are on the crystal's structure and ground state.", "The gap in r²SCAN+U may be too narrow, but a U on Mo or W can also open a gap in a crystal that is really a metal.", "The magnetic orders were compared without spin–orbit coupling, which is strong on W, and can change which is lowest.", "r²SCAN+U can choose the wrong magnetic order, or give one to a crystal that really has none."], "caution": "Some of these results are doubtful; see the notes after them.", "structure": {"cell": {"a": 5.16, "b": 5.197, "c": 9.121, "beta": 123.89}, "sites": [["Zn", "4e", 0.2408, 0.0281, 0.7513], ["Cr", "2a", 0, 0, 0], ["W", "2d", 0.5, 0, 0.5], ["O", "4e", 0.1366, 0.0867, 0.2509], ["O", "4e", 0.239, 0.6724, 0.0611], ["O", "4e", 0.3937, 0.1761, 0.0667]], "relaxed_in": "r²SCAN+U (U = 1 eV on Cr and 3 eV on W)", "starting_structure": "a calculated one from the Alexandria database"}, "values": {"sites": {"Zn": {"Vzz_1e21_V_per_m2": -5.02, "asymmetry": 0.45, "Vzz_axis": "at 36° to its shortest bond (to O)", "isotope": "67Zn", "quadrupole_coupling_size_MHz": 14.8, "highest_NQR_line_MHz": 4.28}, "Cr": {"Vzz_1e21_V_per_m2": 2.73, "asymmetry": 0.68, "isotope": "53Cr", "quadrupole_coupling_size_MHz": 9.9, "highest_NQR_line_MHz": 5.31}, "W": {"Vzz_1e21_V_per_m2": 21.6, "asymmetry": 0.94}, "O1": {"Vzz_1e21_V_per_m2": -3.39, "asymmetry": 0.51, "isotope": "17O", "quadrupole_coupling_size_MHz": 2.1, "highest_NQR_line_MHz": 0.602}, "O2": {"Vzz_1e21_V_per_m2": -2.95, "asymmetry": 0.62, "isotope": "17O", "quadrupole_coupling_size_MHz": 1.83, "highest_NQR_line_MHz": 0.515}, "O3": {"Vzz_1e21_V_per_m2": -3.06, "asymmetry": 0.63, "isotope": "17O", "quadrupole_coupling_size_MHz": 1.89, "highest_NQR_line_MHz": 0.533}}}, "ground_state": {"method": "r²SCAN+U", "program": "dft", "energy_above_hull_meV_per_atom": 102, "magnetic_order": "ferromagnetic"}, "notes_on_the_results": {"notes": ["Where the asymmetry is near 1, Vzz's sign and axis say little.", "The remaining notes are on the crystal's structure and ground state.", "Another structure of this formula, one from the Materials Project in space group P1, lies 10 meV per atom below the crystal.", "The lowest calculated mixture of competing phases rests on the fitted energy of W, with which that metal's compounds are usually off by 0.1 eV for each of its atoms, and seldom by over 0.3. Alloys and other metal-rich compounds of W are left out in r²SCAN+U, and one of them might lower the mixture.", "The gap depends on the magnetic order: on the k-points of the final runs in r²SCAN+U, an order with opposed spins at +3.2 meV per Cr or W atom has a gap about 0.3 eV wider than the given order's.", "The electrons with a U may settle in several states, and this is the lowest that a search found in this cell."]}, "run_times": {"this_property": ["r²SCAN+U single point with electric field gradients (20 atoms, 200 k-points, spin-polarised): 47 s on 16 vCPUs (Intel Xeon)."]}}